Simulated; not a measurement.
{"formula": "SiP", "space_group": "P-3m1", "property": "relaxed structure and formation energy", "method": {"name": "r²SCAN+rVV10", "program": "dft", "known_error": "On layered crystals in our tests, it missed measured formation enthalpies by 0.08 eV per atom and volumes by 1.9% on average. Its competing phases and elements may have used any of our builds. Put on one zero, their energies agreed within 0.13 meV per atom in nine of ten, but about one magnetic run in fifty ended in another state."}, "notes": ["The hull is built from a list of measured and predicted phases of these elements, in the same method. Most of those were relaxed by a learned potential and then loosely by DFT, which in a few left the potential's cell as it was.", "The formation energy is relative to diamond Si and black P (measured enthalpies usually start from red P or else from white P, which lies higher)."], "caution": "Some of these results are doubtful; see the notes after them.", "structure": {"cell": {"a": 3.53, "c": 7.687}, "sites": [["Si", "2c", 0, 0, 0.1518], ["P", "2d", "1/3", "2/3", 0.2801]], "relaxed_in": "r²SCAN+rVV10", "before_relaxation": {"source": "a calculated one from the Alexandria database", "space_group": "P-3m1", "cell": {"a": 3.543, "c": 8.584}, "sites": [["Si", "2c", 0, 0, 0.1366], ["P", "2d", "1/3", "2/3", 0.2535]]}}, "values": {"formation_energy_eV_per_atom": -0.164, "energy_above_hull_meV_per_atom": 8, "cohesive_energy_eV_per_atom": 4.35, "band_gap_eV": 0.67, "gap_is_direct": false, "least_direct_gap_eV": 2.16, "density_g_per_cm3": 2.36, "volume_Å3_per_atom": 20.74, "magnetic_order": "none", "dimensions_of_bonding": 2, "is_polar": false, "nearest_neighbours_Å": {"Si–P": 2.26}, "neighbours": {"Si": "3 P at 2.26 Å and 1 Si at 2.33 Å [SiP₃, with angles of 102°]", "P": "3 Si at 2.26 Å"}, "lowest_mixture_of_other_formulas": [{"formula": "Si3P4", "space_group": "P-43m", "share_of_atoms": 0.875, "formation_energy_eV_per_atom": -0.148, "structure_is_from": "Alexandria"}, {"formula": "Si", "share_of_atoms": 0.125}], "energy_above_that_mixture_meV_per_atom": -35}, "measured": ["Measured on SiP (Cmc21): band gap 1.71 eV.", "Measured on SiP (Cmc21): density 2.4 g/cm³ (powder).", "Measured on SiP (Cmc21): formation enthalpy -15 kcal/mol.", "Measured on SiP (Cmc21): formation enthalpy -62 kJ/mol (298 K, relative to white phosphorus).", "Measured on SiP (Cmc21): volume 20.64 Å³/atom (293 K, diffraction)."], "notes_on_the_results": {"notes": ["DFT reaches this structure both by itself and after a learned potential has taken the relaxation's first steps. No distortion of lower symmetry was looked for, except any that an order of spins or orbitals brings, so the crystal may be unstable against one.", "With a gap as narrow as this crystal's, r²SCAN+rVV10 can put the wrong valley lowest, as it does in Ge.", "Through its 3 P, Si shares corners with 6 Si (Si–P–Si 102°).", "The strongest bonds, judged by their lengths, form layers, and the shortest contact between those is P–P at 3.95 Å.", "The crystal lies 8 meV per atom above another structure of this formula, a measured one (COD 7229436) in space group Cmc2_1. That structure has a formation energy of −0.172 eV per atom and 20.8 Å³ per atom, and is listed with 24 atoms in its primitive cell. On its own mesh of k-points, that structure's gap is 1.4 eV in r²SCAN+rVV10.", "No moments survive from a start with parallel spins.", "The band gap is indirect, from A to L. The least direct gap lies at M.", "At its size, the gap in r²SCAN+rVV10 is typically 20 to 40% too narrow, by our tests, and can be under half the real one."]}, "run_times": {"relaxation_and_ground_state": ["The learned potential PET-MAD, first guess at the structure, which DFT may not use (4 atoms): 13 s on 4 vCPUs (AMD EPYC).", "r²SCAN+rVV10 single point, 2 runs (4 atoms, 144 k-points, spin-polarised): 10 to 11 s each on 4 vCPUs (Intel Xeon).", "r²SCAN+rVV10 relaxation, 4 runs (4 atoms): from 8 s (72 k-points, 6 steps) to 15 s (144 k-points, 7 steps) on 4 vCPUs (Intel Xeon), summing to 43 s.", "r²SCAN+rVV10 single point with band energies, 3 runs (4 atoms, 300 k-points): from 4 s (bands at 9 k-points) to 9 s (bands at 193 k-points) on 4 vCPUs (Intel Xeon), summing to 21 s.", "Together these used 6.5 vCPU-minutes."]}}